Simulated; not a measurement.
{"formula": "ScFe4P2", "space_group": "P4_2/mnm", "property": "magnetic moments under pressure", "method": {"name": "r²SCAN, from cells of slightly less and more volume with the shape and atoms relaxed, at 0 K", "program": "dft", "known_error": "In our tests of r²SCAN on three strongly magnetic metals, the net moment's fall with pressure was within 12% of the measured one in two of them, but three times too small in YFe₂, and in 29 crystals whose d ln m/d ln V was 1 or more, another meta-GGA found no magnetic order in half, and typically differed by a factor of two in the rest."}, "notes": ["The remaining notes are on the crystal's structure and ground state.", "r²SCAN puts the magnetic metals Cr, Fe and Co too low in energy beside many of their compounds, so one that has been made can seem unstable, most of all where that element is among its competing phases.", "r²SCAN can give a metal moments that are too large, or that the real one lacks, and can choose the wrong order."], "structure": {"cell": {"a": 7.197, "c": 3.529}, "sites": [["Sc", "2a", 0, 0, 0], ["Fe", "8i", 0.1611, 0.5863, 0], ["P", "4f", 0.2914, 0.2914, 0]], "relaxed_in": "r²SCAN", "starting_structure": "a calculated one from the Materials Project"}, "values": {"log_moment_slope_with_log_volume": 1.17, "hydrostatic_bulk_modulus_GPa": 129}, "ground_state": {"method": "r²SCAN", "program": "dft", "energy_above_hull_meV_per_atom": 19, "magnetic_order": "ferromagnetic"}, "notes_on_the_results": {"notes": ["With 2% less and more volume (steps of 0.02 in ln V), and the shape and atoms relaxed, in the same magnetic order, the pressure changes by +2.52 and −2.64 GPa, which is a bulk modulus of 129 GPa. Each 1% of volume changes a by 0.43% and c by 0.15%.", "The integral of the spin density's size, which is 1.65 μB per atom, changes by −2.66% when squeezed and by +2.04% when stretched, so d ln m/d ln V is 1.17. The net moment changes by −0.256 and +0.170 μB per formula unit."]}, "run_times": {"this_property": ["r²SCAN relaxation in a fixed cell, 7 runs (14 atoms, 504 k-points, spin-polarised): from 17 s (1 step) to 33 s (4 steps) on 16 vCPUs, summing to 2.7 min."]}}